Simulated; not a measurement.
{"formula": "SrIn", "space_group": "I4/mmm", "property": "electric field gradients and quadrupole couplings", "method": {"name": "r²SCAN", "program": "dft", "known_error": "In our tests on 74 crystals, 83 quadrupole couplings of various elements lay typically 10% from the measured ones, and within 25% four times in five, though small ones can be far off."}, "notes": ["The gradients are for atoms at rest. Vzz is the tensor's principal value of largest size. A coupling is the size of eQVzz/h, for the isotope's tabulated quadrupole moment Q (Stone, IAEA, INDC(NDS)-0833, 2021). A site's number counts its element's sites in the structure's order.", "Spin–orbit coupling is left out, which can move the gradients at and beside In. In our tests it moved some heavy elements' by next to nothing, and Bi's in Bi₂Se₃ by over half."], "caution": "Some of these results are doubtful; see the notes after them.", "structure": {"cell": {"a": 7.702, "c": 8.898}, "sites": [["Sr", "4d", 0, 0.5, 0.25], ["Sr", "4e", 0, 0, 0.2012], ["In", "8h", 0.2925, 0.2925, 0]], "relaxed_in": "r²SCAN", "starting_structure": "a calculated one from the Alexandria database"}, "values": {"sites": {"Sr1": {"Vzz_1e21_V_per_m2": 0.14, "asymmetry": 0.0, "isotope": "87Sr", "quadrupole_coupling_size_MHz": 1.02, "highest_NQR_line_MHz": 0.17}, "Sr2": {"Vzz_1e21_V_per_m2": 0.96, "asymmetry": 0.0, "isotope": "87Sr", "quadrupole_coupling_size_MHz": 7.06, "highest_NQR_line_MHz": 1.18}, "In": {"Vzz_1e21_V_per_m2": -0.78, "asymmetry": 0.57, "Vzz_axis": "along c", "isotope": "115In", "quadrupole_coupling_size_MHz": 14.7, "highest_NQR_line_MHz": 2.38}}}, "ground_state": {"method": "r²SCAN", "program": "dft", "energy_above_hull_meV_per_atom": 0, "magnetic_order": "none"}, "notes_on_the_results": {"notes": ["At In, a coarser mesh of k-points changes the gradient by 10%.", "By Löwdin's projections, In's p orbital along the axis of Vzz holds 0.79 electrons, and the two across it 0.71 each on average. These counts move charge from anions to cations, so they compare only between sites with like neighbours, and to about 0.03 electron. In our tests an imbalance of under 0.2 electron followed the gradient poorly.", "At Sr1 and Sr2, a coarser mesh of k-points may change the gradient by up to a quarter, or by 0.04 × 10²¹ V/m² where it is small."]}, "run_times": {"this_property": ["r²SCAN single point with electric field gradients (8 atoms, 1,536 k-points): 12 s on 16 vCPUs (AMD EPYC).", "r²SCAN single point with electric field gradients (8 atoms, 9×9×9 k-mesh): 18 s on 4 vCPUs (AMD EPYC).", "r²SCAN single point (8 atoms, 7×7×7 k-mesh): 20 s on 4 vCPUs (AMD EPYC).", "Together these used 5.7 vCPU-minutes."]}}